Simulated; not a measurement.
{"series": "Core levels after adsorption of Hacac on the metals, nitrides and oxides that meet in selective deposition", "what_changes": "the surface", "about": "These values are gathered from the members' own records, and the series may have further members that aren't given here. A pair of members is compared in the methods that have both. The methods disagree on it if two put it in opposite orders, each by more than any stated margin, and it's otherwise too close to tell if one is within that margin. Signs are counted likewise. A percentage is null where the mean size is within the margin. Agreement between methods doesn't show that they're right.", "quantities": [{"quantity": "O 1s binding energy from the Fermi level, in eV", "methods_and_checks": ["Plane-wave PAW DFT in VASP 6.6.1, as the difference of total energies with and without a core hole, corrected on a surface for the hole's periodic images. Each functional takes the same structure, which r²SCAN+rVV10 in our DFT code relaxed, mostly from a learned potential's proposal. Each element's binding energies are tied to one measured line, so the functionals' agreement on their size shows little, and it's their changes between members that test them. The runs have a frozen core, and on our test molecules r²SCAN's 2p shifts of Al, Si, P and S were on average 6 to 7% larger than all-electron PySCF's, by up to 0.6 eV, and some metals' were off by as large a share or more. A small shift whose initial- and final-state parts nearly cancel can be off by a larger one. A member with unlike atoms of an element gives the sort that its note names. Unless the quantity names an element, that atom can be of another element from one member to the next, as the one that binds comes first. Outside metals each face has its own zero, its vacuum level, so a change of binding energy between faces includes that of their potentials, and spectra wouldn't show it as it stands. Members can differ in their site and coverage, and their own records have the known errors."], "members": [{"member": "bare Cu(111)", "note": "1s of O in Hacac, bonded to C, and to Cu of the surface; its sort is unchecked against measurements", "r²SCAN": 531.33, "RPBE": 531.24, "PBEsol": 531.35}, {"member": "bare Co(0001)", "note": "1s of O in Hacac, bonded to C, and to 3 Co of the surface; its sort is unchecked against measurements", "r²SCAN": 531.36, "RPBE": 531.28, "PBEsol": 531.45}, {"member": "bare Ru(0001)", "note": "1s of O in Hacac, bonded to C, and to Ru of the surface; its sort is unchecked against measurements", "r²SCAN": 531.13, "RPBE": 531.12, "PBEsol": 531.28}, {"member": "Ru(0001), with a quarter layer of O in hcp hollows (2×2)", "note": "1s of O in Hacac, bonded to C, and to Ru of the surface; its sort is unchecked against measurements", "r²SCAN": 531.51, "RPBE": 531.42, "PBEsol": 531.58}, {"member": "bare Mo(110)", "note": "1s of O in Hacac, bonded to C, and to Mo of the surface; its sort is unchecked against measurements", "r²SCAN": 531.17, "RPBE": 531.17, "PBEsol": 531.34}, {"member": "Mo(110), with half a layer of O in threefold hollows (2×1)", "note": "1s of O in Hacac, bonded to C, and to 2 Mo of the surface; its sort is unchecked against measurements", "r²SCAN": 532.08, "RPBE": 531.99, "PBEsol": 532.17}, {"member": "bare W(110)", "note": "1s of O in Hacac, bonded to C, and to W of the surface; its sort is unchecked against measurements", "r²SCAN": 531.2, "RPBE": 531.24, "PBEsol": 531.42}, {"member": "bare TiN(100)", "note": "1s of O in Hacac, bonded to H and C, and to Ti of the surface; its sort is unchecked against measurements", "r²SCAN": 532.77, "RPBE": 532.68, "PBEsol": 532.73}]}, {"quantity": "shift from free Hacac's O bonded to C, in eV", "methods_and_checks": ["Plane-wave PAW DFT in VASP 6.6.1, as the difference of total energies with and without a core hole, corrected on a surface for the hole's periodic images. Each functional takes the same structure, which r²SCAN+rVV10 in our DFT code relaxed, mostly from a learned potential's proposal. Each element's binding energies are tied to one measured line, so the functionals' agreement on their size shows little, and it's their changes between members that test them. The runs have a frozen core, and on our test molecules r²SCAN's 2p shifts of Al, Si, P and S were on average 6 to 7% larger than all-electron PySCF's, by up to 0.6 eV, and some metals' were off by as large a share or more. A small shift whose initial- and final-state parts nearly cancel can be off by a larger one. A member with unlike atoms of an element gives the sort that its note names. Unless the quantity names an element, that atom can be of another element from one member to the next, as the one that binds comes first. Outside metals each face has its own zero, its vacuum level, so a change of binding energy between faces includes that of their potentials, and spectra wouldn't show it as it stands. Members can differ in their site and coverage, and their own records have the known errors."], "members": [{"member": "bare Cu(111)", "note": "1s of O in Hacac, bonded to C, and to Cu of the surface; counted from free Hacac's O bonded to C; its sort is unchecked against measurements", "r²SCAN": -1.03, "RPBE": -1.28}, {"member": "bare Co(0001)", "note": "1s of O in Hacac, bonded to C, and to 3 Co of the surface; counted from free Hacac's O bonded to C; its sort is unchecked against measurements", "RPBE": -1.07, "PBEsol": -0.77}, {"member": "bare Ru(0001)", "note": "1s of O in Hacac, bonded to C, and to Ru of the surface; counted from free Hacac's O bonded to C; its sort is unchecked against measurements", "RPBE": -1.15, "PBEsol": -0.87}, {"member": "Ru(0001), with a quarter layer of O in hcp hollows (2×2)", "note": "1s of O in Hacac, bonded to C, and to Ru of the surface; counted from free Hacac's O bonded to C; its sort is unchecked against measurements", "r²SCAN": -0.49, "RPBE": -0.69, "PBEsol": -0.44}, {"member": "bare Mo(110)", "note": "1s of O in Hacac, bonded to C, and to Mo of the surface; counted from free Hacac's O bonded to C; its sort is unchecked against measurements", "RPBE": -1.51, "PBEsol": -1.25}, {"member": "Mo(110), with half a layer of O in threefold hollows (2×1)", "note": "1s of O in Hacac, bonded to C, and to 2 Mo of the surface; counted from free Hacac's O bonded to C; its sort is unchecked against measurements", "r²SCAN": -0.03, "RPBE": -0.24, "PBEsol": 0.0}, {"member": "bare W(110)", "note": "1s of O in Hacac, bonded to C, and to W of the surface; counted from free Hacac's O bonded to C; its sort is unchecked against measurements", "RPBE": -1.21, "PBEsol": -1.0}, {"member": "bare TiN(100)", "note": "1s of O in Hacac, bonded to C, and to Ti of the surface; counted from free Hacac's O bonded to C; its sort is unchecked against measurements", "RPBE": -3.22, "PBEsol": -3.01}, {"member": "hydroxylated α-Al₂O₃(0001), with 15.3 bridging OH per nm²", "note": "1s of O in Hacac (which has no bond to the surface), bonded to C; counted from free Hacac's O bonded to C; its own record has a doubt. Its energy was slow to settle, probably as electrons drifted into a level that the hole pulls down, so every functional's value may include some or all of that transfer.", "HSE06": -0.75}, {"member": "hydroxylated monoclinic HfO₂(-111), with 2.3 terminal OH and 2.3 bridging OH per nm²", "note": "1s of O in Hacac, bonded to C, and to Hf of the surface; counted from free Hacac's O bonded to C; its sort is unchecked against measurements", "HSE06": -1.11, "PBEsol": -1.05}, {"member": "amorphous SiO₂ with 4.1 OH per nm²", "note": "1s of O in Hacac (which has no bond to the surface), bonded to C; counted from free Hacac's O bonded to C; its sort is unchecked against measurements", "r²SCAN": 0.42, "HSE06": 0.4, "PBEsol": 0.36}, {"member": "α-cristobalite SiO₂(101) with 4.9 single silanols per nm²", "note": "1s of O in Hacac (which has no bond to the surface), bonded to C; counted from free Hacac's O bonded to C; its sort is unchecked against measurements", "r²SCAN": 0.62, "HSE06": 0.61, "PBEsol": 0.58}, {"member": "α-cristobalite SiO₂(101) with 2.4 OSiMe₃ and 2.4 OH per nm²", "note": "1s of O in Hacac (which has no bond to the surface), bonded to C; counted from free Hacac's O bonded to C; its sort is unchecked against measurements", "r²SCAN": -0.3, "HSE06": -0.31, "PBEsol": -0.34}]}, {"quantity": "C 1s binding energy from the Fermi level, in eV", "methods_and_checks": ["Plane-wave PAW DFT in VASP 6.6.1, as the difference of total energies with and without a core hole, corrected on a surface for the hole's periodic images. Each functional takes the same structure, which r²SCAN+rVV10 in our DFT code relaxed, mostly from a learned potential's proposal. Each element's binding energies are tied to one measured line, so the functionals' agreement on their size shows little, and it's their changes between members that test them. The runs have a frozen core, and on our test molecules r²SCAN's 2p shifts of Al, Si, P and S were on average 6 to 7% larger than all-electron PySCF's, by up to 0.6 eV, and some metals' were off by as large a share or more. A small shift whose initial- and final-state parts nearly cancel can be off by a larger one. A member with unlike atoms of an element gives the sort that its note names. Unless the quantity names an element, that atom can be of another element from one member to the next, as the one that binds comes first. Outside metals each face has its own zero, its vacuum level, so a change of binding energy between faces includes that of their potentials, and spectra wouldn't show it as it stands. Members can differ in their site and coverage, and their own records have the known errors."], "members": [{"member": "bare Cu(111)", "note": "1s of C in Hacac, bonded to O and 2 C; its sort is unchecked against measurements", "r²SCAN": 285.86, "RPBE": 285.69, "PBEsol": 285.84}, {"member": "bare Co(0001)", "note": "1s of C in Hacac, bonded to H and 2 C, and to 2 Co of the surface; its sort is unchecked against measurements", "r²SCAN": 284.51, "RPBE": 284.52, "PBEsol": 284.62}, {"member": "bare Ru(0001)", "note": "1s of C in Hacac, bonded to O and 2 C, and to Ru of the surface; its sort is unchecked against measurements", "r²SCAN": 285.99, "RPBE": 285.95, "PBEsol": 286.11}, {"member": "Ru(0001), with a quarter layer of O in hcp hollows (2×2)", "note": "1s of C in Hacac, bonded to O and 2 C; its sort is unchecked against measurements", "r²SCAN": 285.87, "RPBE": 285.7, "PBEsol": 285.86}, {"member": "bare Mo(110)", "note": "1s of C in Hacac, bonded to O and 2 C, and to 2 Mo of the surface; its sort is unchecked against measurements", "r²SCAN": 286.13, "RPBE": 286.11, "PBEsol": 286.28}, {"member": "Mo(110), with half a layer of O in threefold hollows (2×1)", "note": "1s of C in Hacac, bonded to O and 2 C; its sort is unchecked against measurements", "r²SCAN": 285.97, "RPBE": 285.8, "PBEsol": 285.98}, {"member": "bare W(110)", "note": "1s of C in Hacac, bonded to O and 2 C, and to 2 W of the surface; its sort is unchecked against measurements", "r²SCAN": 286.27, "RPBE": 286.26, "PBEsol": 286.41}, {"member": "bare TiN(100)", "note": "1s of C in Hacac, bonded to 2 C and O, and to Ti of the surface; its sort is unchecked against measurements", "r²SCAN": 285.32, "RPBE": 285.26, "PBEsol": 285.37}]}, {"quantity": "shift from free Hacac's C bonded to O and 2 C, in eV", "methods_and_checks": ["Plane-wave PAW DFT in VASP 6.6.1, as the difference of total energies with and without a core hole, corrected on a surface for the hole's periodic images. Each functional takes the same structure, which r²SCAN+rVV10 in our DFT code relaxed, mostly from a learned potential's proposal. Each element's binding energies are tied to one measured line, so the functionals' agreement on their size shows little, and it's their changes between members that test them. The runs have a frozen core, and on our test molecules r²SCAN's 2p shifts of Al, Si, P and S were on average 6 to 7% larger than all-electron PySCF's, by up to 0.6 eV, and some metals' were off by as large a share or more. A small shift whose initial- and final-state parts nearly cancel can be off by a larger one. A member with unlike atoms of an element gives the sort that its note names. Unless the quantity names an element, that atom can be of another element from one member to the next, as the one that binds comes first. Outside metals each face has its own zero, its vacuum level, so a change of binding energy between faces includes that of their potentials, and spectra wouldn't show it as it stands. Members can differ in their site and coverage, and their own records have the known errors."], "members": [{"member": "bare Cu(111)", "note": "1s of C in Hacac, bonded to O and 2 C; counted from free Hacac's C bonded to O and 2 C (the mean of 2 such atoms, at 292.87 eV in r²SCAN); its sort is unchecked against measurements", "r²SCAN": -2.16, "RPBE": -2.33, "PBEsol": -2.09}, {"member": "bare Co(0001)", "note": "1s of C in Hacac, bonded to O and 2 C, and to Co of the surface; counted from free Hacac's C bonded to O and 2 C (the mean of 2 such atoms, at 292.87 eV in r²SCAN); its sort is unchecked against measurements", "r²SCAN": -2.52, "RPBE": -2.46, "PBEsol": -2.19}, {"member": "bare Ru(0001)", "note": "1s of C in Hacac, bonded to O and 2 C, and to Ru of the surface; counted from free Hacac's C bonded to O and 2 C (the mean of 2 such atoms, at 292.87 eV in r²SCAN); its sort is unchecked against measurements", "r²SCAN": -1.83, "RPBE": -1.82, "PBEsol": -1.57}, {"member": "Ru(0001), with a quarter layer of O in hcp hollows (2×2)", "note": "1s of C in Hacac, bonded to O and 2 C; counted from free Hacac's C bonded to O and 2 C (the mean of 2 such atoms, at 292.87 eV in r²SCAN); its sort is unchecked against measurements", "r²SCAN": -1.79, "RPBE": -1.91, "PBEsol": -1.69}, {"member": "bare Mo(110)", "note": "1s of C in Hacac, bonded to O and 2 C, and to 2 Mo of the surface; counted from free Hacac's C bonded to O and 2 C (the one at 292.87 eV in r²SCAN, 1.31, 1.38 and 1.49 Å from its heavy neighbours); its sort is unchecked against measurements", "r²SCAN": -2.11, "RPBE": -2.08, "PBEsol": -1.85}, {"member": "Mo(110), with half a layer of O in threefold hollows (2×1)", "note": "1s of C in Hacac, bonded to O and 2 C; counted from free Hacac's C bonded to O and 2 C (the mean of 2 such atoms, at 292.87 eV in r²SCAN); its sort is unchecked against measurements", "r²SCAN": -1.81, "RPBE": -1.93, "PBEsol": -1.72}, {"member": "bare W(110)", "note": "1s of C in Hacac, bonded to O and 2 C, and to 2 W of the surface; counted from free Hacac's C bonded to O and 2 C (the one at 292.87 eV in r²SCAN, 1.31, 1.38 and 1.49 Å from its heavy neighbours); its sort is unchecked against measurements", "r²SCAN": -1.69, "RPBE": -1.71, "PBEsol": -1.54}, {"member": "bare TiN(100)", "note": "1s of C in Hacac, bonded to 2 C and O, and to Ti of the surface; counted from free Hacac's C bonded to O and 2 C (the one at 292.87 eV in r²SCAN, 1.31, 1.38 and 1.49 Å from its heavy neighbours); its sort is unchecked against measurements", "r²SCAN": -4.84, "RPBE": -4.76, "PBEsol": -4.59}, {"member": "hydroxylated α-Al₂O₃(0001), with 15.3 bridging OH per nm²", "note": "1s of C in Hacac (which has no bond to the surface), bonded to O and 2 C; counted from free Hacac's C bonded to O and 2 C (the mean of 2 such atoms, at 292.87 eV in r²SCAN); its own record has a doubt. Its energy was slow to settle, probably as electrons drifted into a level that the hole pulls down, so every functional's value may include some or all of that transfer. Its values, but for PBEsol's, are from a second start, which stops sooner, with less transfer of electrons, and where a transfer is real the first may be the better.", "HSE06": -0.83, "PBEsol": -1.02}, {"member": "hydroxylated monoclinic HfO₂(-111), with 2.3 terminal OH and 2.3 bridging OH per nm²", "note": "1s of C in Hacac, bonded to O and 2 C, and to O of the surface; counted from free Hacac's C bonded to O and 2 C (the one at 292.87 eV in r²SCAN, 1.31, 1.38 and 1.49 Å from its heavy neighbours); its sort is unchecked against measurements", "r²SCAN": -0.06, "HSE06": -0.05, "PBEsol": -0.05}, {"member": "amorphous SiO₂ with 4.1 OH per nm²", "note": "1s of C in Hacac (which has no bond to the surface), bonded to O and 2 C; counted from free Hacac's C bonded to O and 2 C (the mean of 2 such atoms, at 292.87 eV in r²SCAN); its sort is unchecked against measurements", "r²SCAN": 0.08, "HSE06": 0.11, "PBEsol": 0.0}, {"member": "α-cristobalite SiO₂(101) with 4.9 single silanols per nm²", "note": "1s of C in Hacac (which has no bond to the surface), bonded to O and 2 C; counted from free Hacac's C bonded to O and 2 C (the mean of 2 such atoms, at 292.87 eV in r²SCAN); its sort is unchecked against measurements", "r²SCAN": 0.32, "HSE06": 0.36, "PBEsol": 0.26}, {"member": "α-cristobalite SiO₂(101) with 2.4 OSiMe₃ and 2.4 OH per nm²", "note": "1s of C in Hacac (which has no bond to the surface), bonded to O and 2 C; counted from free Hacac's C bonded to O and 2 C (the mean of 2 such atoms, at 292.87 eV in r²SCAN); its sort is unchecked against measurements", "r²SCAN": -0.47, "HSE06": -0.42, "PBEsol": -0.52}]}, {"quantity": "shift from free Hacac's O bonded to H and C, in eV", "methods_and_checks": ["Plane-wave PAW DFT in VASP 6.6.1, as the difference of total energies with and without a core hole, corrected on a surface for the hole's periodic images. Each functional takes the same structure, which r²SCAN+rVV10 in our DFT code relaxed, mostly from a learned potential's proposal. Each element's binding energies are tied to one measured line, so the functionals' agreement on their size shows little, and it's their changes between members that test them. The runs have a frozen core, and on our test molecules r²SCAN's 2p shifts of Al, Si, P and S were on average 6 to 7% larger than all-electron PySCF's, by up to 0.6 eV, and some metals' were off by as large a share or more. A small shift whose initial- and final-state parts nearly cancel can be off by a larger one. A member with unlike atoms of an element gives the sort that its note names. Unless the quantity names an element, that atom can be of another element from one member to the next, as the one that binds comes first. Outside metals each face has its own zero, its vacuum level, so a change of binding energy between faces includes that of their potentials, and spectra wouldn't show it as it stands. Members can differ in their site and coverage, and their own records have the known errors."], "members": [{"member": "bare Cu(111)", "note": "1s of O in Hacac, bonded to H and C; counted from free Hacac's O bonded to H and C; its sort is unchecked against measurements", "r²SCAN": -0.89, "RPBE": -1.12, "PBEsol": -0.96}, {"member": "bare Co(0001)", "note": "1s of O in Hacac, bonded to H and C; counted from free Hacac's O bonded to H and C; its sort is unchecked against measurements", "r²SCAN": -1.36, "RPBE": -1.53, "PBEsol": -1.34}, {"member": "bare Ru(0001)", "note": "1s of O in Hacac, bonded to H and C, and to Ru of the surface; counted from free Hacac's O bonded to H and C; its sort is unchecked against measurements", "r²SCAN": -0.99, "PBEsol": -0.85}, {"member": "Ru(0001), with a quarter layer of O in hcp hollows (2×2)", "note": "1s of O in Hacac, bonded to H and C; counted from free Hacac's O bonded to H and C; its sort is unchecked against measurements", "r²SCAN": -0.31, "RPBE": -0.46, "PBEsol": -0.34}, {"member": "bare Mo(110)", "note": "1s of O in Hacac, bonded to H and C, and to Mo of the surface; counted from free Hacac's O bonded to H and C; its sort is unchecked against measurements", "r²SCAN": -1.3, "RPBE": -1.4, "PBEsol": -1.15}, {"member": "Mo(110), with half a layer of O in threefold hollows (2×1)", "note": "1s of O in Hacac, bonded to H and C; counted from free Hacac's O bonded to H and C; its sort is unchecked against measurements", "r²SCAN": -0.77, "RPBE": -0.94}, {"member": "bare W(110)", "note": "1s of O in Hacac, bonded to H and C, and to W of the surface; counted from free Hacac's O bonded to H and C; its sort is unchecked against measurements", "r²SCAN": -0.96, "RPBE": -1.08, "PBEsol": -0.89}, {"member": "bare TiN(100)", "note": "1s of O in Hacac, bonded to H and C, and to Ti of the surface; counted from free Hacac's O bonded to H and C; its sort is unchecked against measurements", "r²SCAN": -3.21, "RPBE": -3.27, "PBEsol": -3.09}, {"member": "hydroxylated α-Al₂O₃(0001), with 15.3 bridging OH per nm²", "note": "1s of O in Hacac (which has no bond to the surface), bonded to H and C; counted from free Hacac's O bonded to H and C", "r²SCAN": -0.7, "HSE06": -0.69, "PBEsol": -0.74}, {"member": "hydroxylated monoclinic HfO₂(-111), with 2.3 terminal OH and 2.3 bridging OH per nm²", "note": "1s of O in Hacac, bonded to H and C, and to Hf of the surface; counted from free Hacac's O bonded to H and C; its sort is unchecked against measurements", "r²SCAN": -1.28, "HSE06": -1.26, "PBEsol": -1.29}, {"member": "amorphous SiO₂ with 4.1 OH per nm²", "note": "1s of O in Hacac (which has no bond to the surface), bonded to H and C; counted from free Hacac's O bonded to H and C; its sort is unchecked against measurements", "r²SCAN": 0.11, "HSE06": 0.09, "PBEsol": 0.04}, {"member": "α-cristobalite SiO₂(101) with 4.9 single silanols per nm²", "note": "1s of O in Hacac (which has no bond to the surface), bonded to H and C; counted from free Hacac's O bonded to H and C; its sort is unchecked against measurements", "r²SCAN": 0.54, "HSE06": 0.54, "PBEsol": 0.51}, {"member": "α-cristobalite SiO₂(101) with 2.4 OSiMe₃ and 2.4 OH per nm²", "note": "1s of O in Hacac (which has no bond to the surface), bonded to H and C; counted from free Hacac's O bonded to H and C; its sort is unchecked against measurements", "r²SCAN": -0.21, "HSE06": -0.2, "PBEsol": -0.26}]}, {"quantity": "shift from free Hacac's C bonded to 3 H and C, in eV", "methods_and_checks": ["Plane-wave PAW DFT in VASP 6.6.1, as the difference of total energies with and without a core hole, corrected on a surface for the hole's periodic images. Each functional takes the same structure, which r²SCAN+rVV10 in our DFT code relaxed, mostly from a learned potential's proposal. Each element's binding energies are tied to one measured line, so the functionals' agreement on their size shows little, and it's their changes between members that test them. The runs have a frozen core, and on our test molecules r²SCAN's 2p shifts of Al, Si, P and S were on average 6 to 7% larger than all-electron PySCF's, by up to 0.6 eV, and some metals' were off by as large a share or more. A small shift whose initial- and final-state parts nearly cancel can be off by a larger one. A member with unlike atoms of an element gives the sort that its note names. Unless the quantity names an element, that atom can be of another element from one member to the next, as the one that binds comes first. Outside metals each face has its own zero, its vacuum level, so a change of binding energy between faces includes that of their potentials, and spectra wouldn't show it as it stands. Members can differ in their site and coverage, and their own records have the known errors."], "members": [{"member": "bare Cu(111)", "note": "1s of C in Hacac, bonded to 3 H and C; counted from free Hacac's C bonded to 3 H and C (the one at 290.88 eV in r²SCAN, 1.50 Å from its heavy neighbour); its sort is unchecked against measurements. Of its like atoms that share a line, only the one with the hole gives the shift. They differ in the gas, so a step to another member can include a change of atom.", "r²SCAN": -1.02, "RPBE": -1.22, "PBEsol": -1.1}, {"member": "bare Co(0001)", "note": "1s of C in Hacac, bonded to 3 H and C; counted from free Hacac's C bonded to 3 H and C (the one at 291.21 eV in r²SCAN, 1.49 Å from its heavy neighbour); its sort is unchecked against measurements. Of its like atoms that share a line, only the one with the hole gives the shift. They differ in the gas, so a step to another member can include a change of atom.", "r²SCAN": -1.6, "RPBE": -1.76, "PBEsol": -1.59}, {"member": "bare Ru(0001)", "note": "1s of C in Hacac, bonded to 3 H and C, and to Ru of the surface; counted from free Hacac's C bonded to 3 H and C (the one at 290.88 eV in r²SCAN, 1.50 Å from its heavy neighbour); its sort is unchecked against measurements", "r²SCAN": -0.82, "RPBE": -0.95, "PBEsol": -0.74}, {"member": "Ru(0001), with a quarter layer of O in hcp hollows (2×2)", "note": "1s of C in Hacac, bonded to 3 H and C; the mean of 1 at -1.00 and 1 at -0.06 in r²SCAN; counted from free Hacac's C bonded to 3 H and C (the one at 290.88 eV in r²SCAN, 1.50 Å from its heavy neighbour) and free Hacac's C bonded to 3 H and C (the one at 291.21 eV in r²SCAN, 1.49 Å from its heavy neighbour); its own record has a doubt; its sort is unchecked against measurements. With a hole in every cell the work function is under 2 eV, so the species probably draws too many electrons.", "r²SCAN": -0.53, "RPBE": -0.63, "PBEsol": -0.51}, {"member": "bare Mo(110)", "note": "1s of C in Hacac, bonded to 3 H and C, and to Mo of the surface; counted from free Hacac's C bonded to 3 H and C (the one at 291.21 eV in r²SCAN, 1.49 Å from its heavy neighbour); its sort is unchecked against measurements", "r²SCAN": -1.44, "RPBE": -1.56, "PBEsol": -1.35}, {"member": "Mo(110), with half a layer of O in threefold hollows (2×1)", "note": "1s of C in Hacac, bonded to 3 H and C; the mean of 1 at -0.84 and 1 at -0.46 in r²SCAN; counted from free Hacac's C bonded to 3 H and C (the one at 290.88 eV in r²SCAN, 1.50 Å from its heavy neighbour) and free Hacac's C bonded to 3 H and C (the one at 291.21 eV in r²SCAN, 1.49 Å from its heavy neighbour); its own record has a doubt; its sort is unchecked against measurements. With a hole in every cell the work function is under 2 eV, so the species probably draws too many electrons.", "r²SCAN": -0.65, "RPBE": -0.77, "PBEsol": -0.65}, {"member": "bare W(110)", "note": "1s of C in Hacac, bonded to 3 H and C, and to W of the surface; counted from free Hacac's C bonded to 3 H and C (the one at 290.88 eV in r²SCAN, 1.50 Å from its heavy neighbour); its sort is unchecked against measurements. Of its like atoms that share a line, only the one with the hole gives the shift. They differ in the gas, so a step to another member can include a change of atom.", "r²SCAN": -1.0, "RPBE": -1.14, "PBEsol": -1.0}, {"member": "bare TiN(100)", "note": "1s of C in Hacac, bonded to 3 H and C; counted from free Hacac's C bonded to 3 H and C (the one at 291.21 eV in r²SCAN, 1.49 Å from its heavy neighbour); its own record has a doubt; its sort is unchecked against measurements. With a hole in every cell the work function is under 2 eV, so the species probably draws too many electrons. Of its like atoms that share a line, only the one with the hole gives the shift. They differ in the gas, so a step to another member can include a change of atom.", "r²SCAN": -3.16, "RPBE": -3.2, "PBEsol": -3.09}, {"member": "hydroxylated α-Al₂O₃(0001), with 15.3 bridging OH per nm²", "note": "1s of C in Hacac (which has no bond to the surface), bonded to 3 H and C; counted from free Hacac's C bonded to 3 H and C (the one at 290.88 eV in r²SCAN, 1.50 Å from its heavy neighbour). Of its like atoms that share a line, only the one with the hole gives the shift. They differ in the gas, so a step to another member can include a change of atom.", "r²SCAN": -1.08, "HSE06": -1.07, "PBEsol": -1.13}, {"member": "hydroxylated monoclinic HfO₂(-111), with 2.3 terminal OH and 2.3 bridging OH per nm²", "note": "1s of C in Hacac, bonded to 3 H and C; counted from free Hacac's C bonded to 3 H and C (the one at 291.21 eV in r²SCAN, 1.49 Å from its heavy neighbour); its sort is unchecked against measurements. Of its like atoms that share a line, only the one with the hole gives the shift. They differ in the gas, so a step to another member can include a change of atom.", "r²SCAN": -1.56, "HSE06": -1.57, "PBEsol": -1.55}, {"member": "amorphous SiO₂ with 4.1 OH per nm²", "note": "1s of C in Hacac (which has no bond to the surface), bonded to 3 H and C; counted from free Hacac's C bonded to 3 H and C (the one at 290.88 eV in r²SCAN, 1.50 Å from its heavy neighbour); its sort is unchecked against measurements. Of its like atoms that share a line, only the one with the hole gives the shift. They differ in the gas, so a step to another member can include a change of atom.", "r²SCAN": -0.25, "HSE06": -0.27, "PBEsol": -0.32}, {"member": "α-cristobalite SiO₂(101) with 4.9 single silanols per nm²", "note": "1s of C in Hacac (which has no bond to the surface), bonded to 3 H and C; counted from free Hacac's C bonded to 3 H and C (the one at 290.88 eV in r²SCAN, 1.50 Å from its heavy neighbour); its sort is unchecked against measurements. Of its like atoms that share a line, only the one with the hole gives the shift. They differ in the gas, so a step to another member can include a change of atom.", "r²SCAN": -0.02, "HSE06": -0.03, "PBEsol": -0.08}, {"member": "α-cristobalite SiO₂(101) with 2.4 OSiMe₃ and 2.4 OH per nm²", "note": "1s of C in Hacac (which has no bond to the surface), bonded to 3 H and C; the mean of 1 at -1.16 and 1 at -0.13 in r²SCAN; counted from free Hacac's C bonded to 3 H and C (the one at 290.88 eV in r²SCAN, 1.50 Å from its heavy neighbour) and free Hacac's C bonded to 3 H and C (the one at 291.21 eV in r²SCAN, 1.49 Å from its heavy neighbour); its sort is unchecked against measurements", "r²SCAN": -0.65, "HSE06": -0.65, "PBEsol": -0.7}], "agreement": {"margin": 0.1, "all methods": {"on_each_member's_sign": {"agree": 12, "disagree": 0, "too_close_to_tell": 1}, "on_each_pair's_order": {"agree": 71, "disagree": 0, "too_close_to_tell": 7}}, "PBEsol against r²SCAN": {"on_each_member's_sign": {"agree": 12, "disagree": 0, "too_close_to_tell": 1}, "on_each_pair's_order": {"agree": 71, "disagree": 0, "too_close_to_tell": 7}, "mean_difference": -0.00231, "mean_absolute_difference_as_percent_of_the_mean_size": 4.3, "mean_absolute_difference_in_changes_between_members_as_percent_of_their_mean_size": 7.9}, "RPBE against r²SCAN": {"on_each_member's_sign": {"agree": 8, "disagree": 0}, "on_each_pair's_order": {"agree": 27, "disagree": 0, "too_close_to_tell": 1}, "mean_difference": -0.126, "mean_absolute_difference_as_percent_of_the_mean_size": 9.9, "mean_absolute_difference_in_changes_between_members_as_percent_of_their_mean_size": 6.0}, "HSE06 against r²SCAN": {"on_each_member's_sign": {"agree": 4, "disagree": 0, "too_close_to_tell": 1}, "on_each_pair's_order": {"agree": 10, "disagree": 0}, "mean_difference": -0.006, "mean_absolute_difference_as_percent_of_the_mean_size": 1.4, "mean_absolute_difference_in_changes_between_members_as_percent_of_their_mean_size": 1.8}}}, {"quantity": "shift from free Hacac's C bonded to H and 2 C, in eV", "methods_and_checks": ["Plane-wave PAW DFT in VASP 6.6.1, as the difference of total energies with and without a core hole, corrected on a surface for the hole's periodic images. Each functional takes the same structure, which r²SCAN+rVV10 in our DFT code relaxed, mostly from a learned potential's proposal. Each element's binding energies are tied to one measured line, so the functionals' agreement on their size shows little, and it's their changes between members that test them. The runs have a frozen core, and on our test molecules r²SCAN's 2p shifts of Al, Si, P and S were on average 6 to 7% larger than all-electron PySCF's, by up to 0.6 eV, and some metals' were off by as large a share or more. A small shift whose initial- and final-state parts nearly cancel can be off by a larger one. A member with unlike atoms of an element gives the sort that its note names. Unless the quantity names an element, that atom can be of another element from one member to the next, as the one that binds comes first. Outside metals each face has its own zero, its vacuum level, so a change of binding energy between faces includes that of their potentials, and spectra wouldn't show it as it stands. Members can differ in their site and coverage, and their own records have the known errors."], "members": [{"member": "bare Cu(111)", "note": "1s of C in Hacac, bonded to H and 2 C; counted from free Hacac's C bonded to H and 2 C; its sort is unchecked against measurements", "r²SCAN": -0.9, "RPBE": -1.14, "PBEsol": -0.98}, {"member": "bare Co(0001)", "note": "1s of C in Hacac, bonded to H and 2 C, and to 2 Co of the surface; counted from free Hacac's C bonded to H and 2 C; its sort is unchecked against measurements", "r²SCAN": -0.61, "RPBE": -0.75, "PBEsol": -0.52}, {"member": "bare Ru(0001)", "note": "1s of C in Hacac, bonded to H and 2 C, and to Ru of the surface; counted from free Hacac's C bonded to H and 2 C; its sort is unchecked against measurements", "r²SCAN": -0.67, "RPBE": -0.77, "PBEsol": -0.56}, {"member": "Ru(0001), with a quarter layer of O in hcp hollows (2×2)", "note": "1s of C in Hacac, bonded to H and 2 C; counted from free Hacac's C bonded to H and 2 C; its sort is unchecked against measurements", "r²SCAN": -0.58, "RPBE": -0.76, "PBEsol": -0.61}, {"member": "bare Mo(110)", "note": "1s of C in Hacac, bonded to H and 2 C, and to Mo of the surface; counted from free Hacac's C bonded to H and 2 C; its sort is unchecked against measurements", "r²SCAN": -1.34, "RPBE": -1.44, "PBEsol": -1.22}, {"member": "Mo(110), with half a layer of O in threefold hollows (2×1)", "note": "1s of C in Hacac, bonded to H and 2 C; counted from free Hacac's C bonded to H and 2 C; its sort is unchecked against measurements", "r²SCAN": -0.7, "RPBE": -0.89, "PBEsol": -0.74}, {"member": "bare W(110)", "note": "1s of C in Hacac, bonded to H and 2 C, and to W of the surface; counted from free Hacac's C bonded to H and 2 C; its sort is unchecked against measurements", "r²SCAN": -1.14, "RPBE": -1.26, "PBEsol": -1.1}, {"member": "bare TiN(100)", "note": "1s of C in Hacac, bonded to H and 2 C; counted from free Hacac's C bonded to H and 2 C; its sort is unchecked against measurements", "r²SCAN": -2.89, "RPBE": -2.97, "PBEsol": -2.8}, {"member": "hydroxylated α-Al₂O₃(0001), with 15.3 bridging OH per nm²", "note": "1s of C in Hacac (which has no bond to the surface), bonded to H and 2 C; counted from free Hacac's C bonded to H and 2 C", "r²SCAN": -0.8, "PBEsol": -0.85}, {"member": "hydroxylated monoclinic HfO₂(-111), with 2.3 terminal OH and 2.3 bridging OH per nm²", "note": "1s of C in Hacac, bonded to H and 2 C; counted from free Hacac's C bonded to H and 2 C; its sort is unchecked against measurements", "r²SCAN": -1.33, "HSE06": -1.3, "PBEsol": -1.29}, {"member": "amorphous SiO₂ with 4.1 OH per nm²", "note": "1s of C in Hacac (which has no bond to the surface), bonded to H and 2 C; counted from free Hacac's C bonded to H and 2 C; its sort is unchecked against measurements", "r²SCAN": -0.08, "HSE06": -0.09, "PBEsol": -0.15}, {"member": "α-cristobalite SiO₂(101) with 4.9 single silanols per nm²", "note": "1s of C in Hacac (which has no bond to the surface), bonded to H and 2 C; counted from free Hacac's C bonded to H and 2 C; its sort is unchecked against measurements", "r²SCAN": 0.18, "HSE06": 0.18, "PBEsol": 0.14}, {"member": "α-cristobalite SiO₂(101) with 2.4 OSiMe₃ and 2.4 OH per nm²", "note": "1s of C in Hacac (which has no bond to the surface), bonded to H and 2 C; counted from free Hacac's C bonded to H and 2 C; its sort is unchecked against measurements", "r²SCAN": -0.33, "HSE06": -0.33, "PBEsol": -0.38}]}, {"quantity": "shift from the substrate's own line, of a surface atom that the species has changed, in eV", "methods_and_checks": ["Plane-wave PAW DFT in VASP 6.6.1, as the difference of total energies with and without a core hole, corrected on a surface for the hole's periodic images. Each functional takes the same structure, which r²SCAN+rVV10 in our DFT code relaxed, mostly from a learned potential's proposal. Each element's binding energies are tied to one measured line, so the functionals' agreement on their size shows little, and it's their changes between members that test them. The runs have a frozen core, and on our test molecules r²SCAN's 2p shifts of Al, Si, P and S were on average 6 to 7% larger than all-electron PySCF's, by up to 0.6 eV, and some metals' were off by as large a share or more. A small shift whose initial- and final-state parts nearly cancel can be off by a larger one. A member with unlike atoms of an element gives the sort that its note names. Unless the quantity names an element, that atom can be of another element from one member to the next, as the one that binds comes first. Outside metals each face has its own zero, its vacuum level, so a change of binding energy between faces includes that of their potentials, and spectra wouldn't show it as it stands. Members can differ in their site and coverage, and their own records have the known errors."], "members": [{"member": "bare Cu(111)", "note": "2p3/2 of surface Cu bonded to 9 Cu, and to O of the species; its sort is unchecked against measurements", "r²SCAN": -0.34, "RPBE": -0.35, "PBEsol": -0.36}, {"member": "bare Co(0001)", "note": "2p3/2 of surface Co bonded to 9 Co, and to 2 C and O of the species; its own record has a doubt; its sort is unchecked against measurements", "r²SCAN": -0.06, "RPBE": -0.13, "PBEsol": -0.15}, {"member": "bare Ru(0001)", "note": "3d5/2 of surface Ru bonded to 9 Ru, and to O of the species; its sort is unchecked against measurements", "r²SCAN": -0.19, "RPBE": -0.18, "PBEsol": -0.15}, {"member": "Ru(0001), with a quarter layer of O in hcp hollows (2×2)", "note": "3d5/2 of surface Ru bonded to 9 Ru, and to O of the species; its sort is unchecked against measurements", "r²SCAN": -0.28, "RPBE": -0.26, "PBEsol": -0.22}, {"member": "bare Mo(110)", "note": "3d5/2 of surface Mo bonded to 10 Mo, and to O of the species; its sort is unchecked against measurements", "r²SCAN": 0.01, "RPBE": -0.02, "PBEsol": -0.01}, {"member": "Mo(110), with half a layer of O in threefold hollows (2×1)", "note": "3d5/2 of surface Mo bonded to O and 10 Mo, and to O of the species; its sort is unchecked against measurements", "r²SCAN": 0.36, "RPBE": 0.3, "PBEsol": 0.31}, {"member": "bare W(110)", "note": "4f7/2 of surface W bonded to 10 W, and to O of the species; its sort is unchecked against measurements", "r²SCAN": 0.02, "RPBE": 0.01, "PBEsol": 0.02}, {"member": "bare TiN(100)", "note": "2p3/2 of surface Ti bonded to 5 N, and to O of the species; its sort is unchecked against measurements", "r²SCAN": 0.31, "RPBE": 0.25, "PBEsol": 0.24}, {"member": "hydroxylated monoclinic HfO₂(-111), with 2.3 terminal OH and 2.3 bridging OH per nm²", "note": "4f7/2 of surface Hf bonded to 6 O, and to O of the species; its sort is unchecked against measurements", "r²SCAN": 0.03, "HSE06": 0.04, "PBEsol": 0.03}], "agreement": {"margin": 0.1, "all methods": {"on_each_member's_sign": {"agree": 5, "disagree": 0, "too_close_to_tell": 4}, "on_each_pair's_order": {"agree": 25, "disagree": 0, "too_close_to_tell": 11}}, "PBEsol against r²SCAN": {"on_each_member's_sign": {"agree": 5, "disagree": 0, "too_close_to_tell": 4}, "on_each_pair's_order": {"agree": 25, "disagree": 0, "too_close_to_tell": 11}, "mean_difference": -0.0167, "mean_absolute_difference_as_percent_of_the_mean_size": 21.9, "mean_absolute_difference_in_changes_between_members_as_percent_of_their_mean_size": 20.6}, "RPBE against r²SCAN": {"on_each_member's_sign": {"agree": 5, "disagree": 0, "too_close_to_tell": 3}, "on_each_pair's_order": {"agree": 21, "disagree": 0, "too_close_to_tell": 7}, "mean_difference": -0.0262, "mean_absolute_difference_as_percent_of_the_mean_size": 17.2, "mean_absolute_difference_in_changes_between_members_as_percent_of_their_mean_size": 13.5}}}, {"quantity": "O 1s binding energy from the clean face's vacuum level, in eV", "methods_and_checks": ["Plane-wave PAW DFT in VASP 6.6.1, as the difference of total energies with and without a core hole, corrected on a surface for the hole's periodic images. Each functional takes the same structure, which r²SCAN+rVV10 in our DFT code relaxed, mostly from a learned potential's proposal. Each element's binding energies are tied to one measured line, so the functionals' agreement on their size shows little, and it's their changes between members that test them. The runs have a frozen core, and on our test molecules r²SCAN's 2p shifts of Al, Si, P and S were on average 6 to 7% larger than all-electron PySCF's, by up to 0.6 eV, and some metals' were off by as large a share or more. A small shift whose initial- and final-state parts nearly cancel can be off by a larger one. A member with unlike atoms of an element gives the sort that its note names. Unless the quantity names an element, that atom can be of another element from one member to the next, as the one that binds comes first. Outside metals each face has its own zero, its vacuum level, so a change of binding energy between faces includes that of their potentials, and spectra wouldn't show it as it stands. Members can differ in their site and coverage, and their own records have the known errors."], "members": [{"member": "hydroxylated α-Al₂O₃(0001), with 15.3 bridging OH per nm²", "note": "1s of O in Hacac (which has no bond to the surface), bonded to C; its own record has a doubt. Its energy was slow to settle, probably as electrons drifted into a level that the hole pulls down, so every functional's value may include some or all of that transfer.", "HSE06": 536.43, "PBEsol": 536.49}, {"member": "hydroxylated monoclinic HfO₂(-111), with 2.3 terminal OH and 2.3 bridging OH per nm²", "note": "1s of O in Hacac, bonded to H and C, and to Hf of the surface; its sort is unchecked against measurements", "r²SCAN": 537.41, "HSE06": 537.4, "PBEsol": 537.43}, {"member": "amorphous SiO₂ with 4.1 OH per nm²", "note": "1s of O in Hacac (which has no bond to the surface), bonded to H and C; its sort is unchecked against measurements", "r²SCAN": 538.79, "HSE06": 538.76, "PBEsol": 538.76}, {"member": "α-cristobalite SiO₂(101) with 4.9 single silanols per nm²", "note": "1s of O in Hacac (which has no bond to the surface), bonded to C; its sort is unchecked against measurements", "r²SCAN": 537.83, "HSE06": 537.79, "PBEsol": 537.91}, {"member": "α-cristobalite SiO₂(101) with 2.4 OSiMe₃ and 2.4 OH per nm²", "note": "1s of O in Hacac (which has no bond to the surface), bonded to C; its sort is unchecked against measurements", "r²SCAN": 536.92, "HSE06": 536.87, "PBEsol": 536.99}]}, {"quantity": "C 1s binding energy from the clean face's vacuum level, in eV", "methods_and_checks": ["Plane-wave PAW DFT in VASP 6.6.1, as the difference of total energies with and without a core hole, corrected on a surface for the hole's periodic images. Each functional takes the same structure, which r²SCAN+rVV10 in our DFT code relaxed, mostly from a learned potential's proposal. Each element's binding energies are tied to one measured line, so the functionals' agreement on their size shows little, and it's their changes between members that test them. The runs have a frozen core, and on our test molecules r²SCAN's 2p shifts of Al, Si, P and S were on average 6 to 7% larger than all-electron PySCF's, by up to 0.6 eV, and some metals' were off by as large a share or more. A small shift whose initial- and final-state parts nearly cancel can be off by a larger one. A member with unlike atoms of an element gives the sort that its note names. Unless the quantity names an element, that atom can be of another element from one member to the next, as the one that binds comes first. Outside metals each face has its own zero, its vacuum level, so a change of binding energy between faces includes that of their potentials, and spectra wouldn't show it as it stands. Members can differ in their site and coverage, and their own records have the known errors."], "members": [{"member": "hydroxylated α-Al₂O₃(0001), with 15.3 bridging OH per nm²", "note": "1s of C in Hacac (which has no bond to the surface), bonded to O and 2 C; its own record has a doubt. Its energy was slow to settle, probably as electrons drifted into a level that the hole pulls down, so every functional's value may include some or all of that transfer. Its values, but for PBEsol's, are from a second start, which stops sooner, with less transfer of electrons, and where a transfer is real the first may be the better.", "HSE06": 292.22, "PBEsol": 291.83}, {"member": "hydroxylated monoclinic HfO₂(-111), with 2.3 terminal OH and 2.3 bridging OH per nm²", "note": "1s of C in Hacac, bonded to O and 2 C, and to O of the surface; its sort is unchecked against measurements", "r²SCAN": 292.81, "HSE06": 292.96, "PBEsol": 292.82}, {"member": "amorphous SiO₂ with 4.1 OH per nm²", "note": "1s of C in Hacac (which has no bond to the surface), bonded to O and 2 C; its sort is unchecked against measurements", "r²SCAN": 292.95, "HSE06": 293.15, "PBEsol": 292.85}, {"member": "α-cristobalite SiO₂(101) with 4.9 single silanols per nm²", "note": "1s of C in Hacac (which has no bond to the surface), bonded to O and 2 C; its sort is unchecked against measurements", "r²SCAN": 293.19, "HSE06": 293.41, "PBEsol": 293.11}, {"member": "α-cristobalite SiO₂(101) with 2.4 OSiMe₃ and 2.4 OH per nm²", "note": "1s of C in Hacac (which has no bond to the surface), bonded to O and 2 C; its sort is unchecked against measurements", "r²SCAN": 292.4, "HSE06": 292.62, "PBEsol": 292.33}]}]}